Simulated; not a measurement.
{"formula": "NaSi3BO8", "space_group": "P-1", "property": "the elastic constants, and the bulk, shear and Young's moduli, in a hybrid", "method": {"name": "small strains in a hybrid, starting from the crystal as relaxed in B3LYP", "program": "dft", "run_in": "B3LYP", "as_run": ["The DFT code strained the relaxed crystal in B3LYP. Its stresses are corrected for a coarse k-mesh by runs of r²SCAN."], "by_quantity": ["bulk modulus: B3LYP, Hill's mean"], "in_general": "The crystal is strained slightly along each independent direction, in the hybrid that relaxed it and its own magnetic order. Each cell's atoms are relaxed on a coarse k-mesh, and r²SCAN's change of stress on a fine one corrects for that, except in a magnetic or correlated insulator, or where a strain nearly closes r²SCAN's gap. The moduli are Hill's means at 0 K. The DFT code relaxes the crystal and each strained cell's atoms, and gives the stresses. Our own scripts combine them and fit the constants."}, "notes": ["The DFT code strained the relaxed crystal in B3LYP. Its stresses are corrected for a coarse k-mesh by runs of r²SCAN."], "structure": {"cell": {"a": 6.858, "b": 7.277, "c": 7.502, "alpha": 115.01, "beta": 100.82, "gamma": 106.95}, "sites": [["Na", "2i", 0.1327, 0.2614, 0.2502], ["Si", "2i", 0.2101, 0.8178, 0.1969], ["Si", "2i", 0.3209, 0.8073, 0.6008], ["Si", "2i", 0.3557, 0.556, 0.8238], ["B", "2i", 0.2224, 0.1767, 0.8507], ["O", "2i", 0.0045, 0.1444, 0.8701], ["O", "2i", 0.21, 0.7125, 0.3502], ["O", "2i", 0.2116, 0.9488, 0.74], ["O", "2i", 0.236, 0.658, 0.9838], ["O", "2i", 0.275, 0.2934, 0.7385], ["O", "2i", 0.2768, 0.5813, 0.6164], ["O", "2i", 0.3823, 0.3032, 0.0694], ["O", "2i", 0.4169, 0.0603, 0.3236]], "relaxed_in": "B3LYP", "starting_structure": "a measured one from the Crystallography Open Database"}, "values": {"bulk_modulus_in_GPa": 73, "shear_modulus_in_GPa": 50, "Young's_modulus_in_GPa": 122}, "notes_on_the_results": {"notes": ["Elastic constants in GPa (atoms relaxed under strains of about 1%, x along a and y in the plane of a and b): C₁₁ = 227, C₁₂ = 13.9, C₁₃ = 47.3, C₂₂ = 169, C₂₃ = 42.4, C₃₃ = 114, C₄₄ = 60.9, C₅₅ = 40.6, C₆₆ = 38.5, C₁₄ = −0.4, C₁₅ = 14.8, C₁₆ = 4.7, C₂₄ = −36.3, C₂₅ = 5.5, C₂₆ = −15.0, C₃₄ = −24.4, C₃₅ = 4.2, C₃₆ = 5.6, C₄₅ = 0.1, C₄₆ = 6.2, C₅₆ = −1.5.", "A polycrystal, by Hill's mean: bulk modulus 73.0 GPa, shear modulus 50.2 GPa, Young's modulus 122 GPa, Poisson's ratio 0.22.", "Held at B3LYP's lattice and not its own, and with its atoms relaxed, r²SCAN gives a bulk modulus of 65.9 GPa and a shear modulus of 48.7 GPa."]}, "run_times": {"this_calculation": ["r²SCAN relaxation in a fixed cell for the elastic constants, 13 runs (26 atoms, 64 k-points): from 13 s (5 steps) to 38 s (6 steps) on 16 vCPUs, summing to 4.9 min.", "B3LYP relaxation in a fixed cell for the elastic constants, 12 runs (26 atoms, 12 k-points): from 13 s (3 steps) to 42 s (4 steps) on 16 vCPUs, summing to 5.2 min.", "r²SCAN single point for the elastic constants, 12 runs (26 atoms, 12 k-points): 5 s each on 4 vCPUs (AMD EPYC), summing to 60 s.", "r²SCAN single point for the elastic constants, 12 runs (26 atoms, 64 k-points): 5 to 13 s each on 16 vCPUs, summing to 90 s.", "Together these used 3.2 vCPU-hours."]}}